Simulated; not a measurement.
{"reaction": "GaCl3(AsH3) → GaCl3 + AsH3", "what": "Loss of AsH3 from (arsine)trichlorogallium as a neutral molecule, in the gas", "ligands": {"AsH3": "arsine"}, "about": "Each species is calculated as one uncharged molecule in vacuum, in its lowest form found, whatever its form in a real solid, liquid or vapour. Molecules are chosen to fill series, and some have never been made.", "series": ["Loss of AsH3 from MCl3(AsH3) as a neutral molecule, in the gas", "Loss of L from GaCl3L as a neutral molecule, in the gas", "Loss of AsH3 from Ga(AsH3)Z3 as a neutral molecule, in the gas"], "method": {"program": "The DFT code, in Gaussian basis sets, with all electrons and scalar relativity (X2C).", "structures": "Shapes, conformers and spins were searched with the learned potential OrbMol-v2. The lowest few of each spin were then relaxed in PBE0-D3(BJ), which also gave the harmonic vibrations. That used x2c-TZVPPall on C and H, and the energies' basis on other atoms.", "energies": "Single points on those structures, each with a search for lower electronic states, in x2c-TZVPPall (quadruple zeta from K on) with added diffuse functions, and with no counterpoise correction. Open shells are unrestricted, and so is a singlet where that lowers it. Each species has the spin that is lowest in ωB97M-V, which is the main method. ωB97M(2) is a double hybrid.", "CCSD(T)": "On restricted Hartree–Fock orbitals, in x2c-TZVPPall, plus MP2's change on going to x2c-QZVPPall with added diffuse functions. Hf to Hg instead have cc-pwCVTZ-PP and cc-pwCVQZ-PP, with core potentials. The valence is correlated, with any shells just under it, and the rest is frozen. It isn't extrapolated to a complete basis.", "thermal_terms": "An ideal gas at 1 bar, of rigid rotors with PBE0-D3(BJ)'s unscaled harmonic vibrations. The entropy of modes under about 100 cm⁻¹ is damped by Grimme's formula. Only one conformer counts, so entropies and free energies of floppy molecules are rough. All the methods share these terms, and the spin–orbit shift.", "charges_and_bond_orders": "Intrinsic charges and spin populations come from the DFT code's own form of intrinsic atomic orbitals, and bond orders are Wiberg–Mayer indices in similar orbitals.", "spin_orbit_coupling": "Only degenerate radicals' first-order lowering is counted, from their PBE0 orbitals, or for a free atom from the DFT code's built-in PBE atom."}, "check_against_measurements": "On 25 measured binding enthalpies of neutral ligands (mostly CO on transition metals, and amines and ethers on group 13), ωB97M-V is off by a mean of 13 kJ/mol (12%), and misses the marks that were set beforehand. Its changes between like molecules are 52% off, and 23 of the 27 clear ones have the right sign. The other methods' mean errors are PBE0-D3(BJ) 14% (a miss), r²SCAN-D4 17% (a miss), ωB97M(2) 27% (a miss), CCSD(T) 9.9% on 18. CCSD(T)'s leaves out 2 cases with a free Cu atom or opposed spins, withheld by a rule made after this check showed that such values can be far off.", "check_of_the_search": "Of 139 random reactions that were searched again, with 2.5 times the effort and other random starts, 0 of 263 species and 2 of 32 saddles came out over 4 kJ/mol lower. The largest fall in a barrier was 41 kJ/mol (13%). The reaction enthalpies moved by a mean of 0.1 kJ/mol (0.04%). That leaves out 1 whose repeat hadn't ended.", "products_less_reactants": {"enthalpy_at_298_K_kJ_per_mol": {"ωB97M-V": 48.9, "PBE0-D3(BJ)": 56.3, "r²SCAN-D4": 52.4, "ωB97M(2)": 52.5, "CCSD(T)": 49.6}, "agreement": "The 5 values agree on its sign. They span 7 kJ/mol, or 15% of ωB97M-V's.", "its_parts_kJ_per_mol": {"ωB97M-V electronic energy": 55.9, "spin–orbit shift": 0.0, "PBE0-D3(BJ) zero-point energy": -6.6, "heating to 298 K": -0.5}, "PBE0-D3(BJ)_entropy_at_298_K_J_per_mol_K": 135, "ωB97M-V_Gibbs_energy_at_1_bar_kJ_per_mol": {"298 K": 9, "500 K": -21, "700 K": -50}, "D3(BJ)_dispersion's_part_of_PBE0's_value_kJ_per_mol": 11.9}, "the_broken_bond_in_PBE0-D3(BJ)": {"ligand": "AsH3", "distances_Å": {"Ga–As": 2.589}, "bond_order": 0.52, "relaxed_force_constant_N_per_m": 54, "ligand's_intrinsic_charge_e": 0.35, "ligand's_Bader_charge_e": 0.21, "electronic_energy_to_part_the_unrelaxed_fragments_kJ_per_mol": 95, "their_relaxation_afterwards_kJ_per_mol": {"the rest": -22, "the ligand": -10}}, "ceilings_on_the_rate": {"method": "A rough ceiling, as no path was searched: the equilibrium constant, times the rate at which the two products would rejoin if every collision of hard spheres 5 Å across did so, and at most kT/h. A barrier to rejoining, a change of spin or the need to line up makes the real rate lower, perhaps by powers of ten. It's the forward rate alone, in the high-pressure limit, so a small molecule at a reactor's pressure can be far slower, and a surface far faster. The rates aren't checked against measurements, and an error of 10 kJ/mol changes one 8-fold at 300 °C. The methods share their entropies, whose error can be tenfold too, and isn't in the spread.", "200 °C": {"log10_of_the_rate_per_s": {"ωB97M-V": 11.6, "PBE0-D3(BJ)": 10.8, "r²SCAN-D4": 11.2, "ωB97M(2)": 11.2, "CCSD(T)": 11.5}, "spread_across_methods_in_powers_of_ten": 0.8, "in_ωB97M-V": {"set_by": "the products' parting", "ΔH_kJ_per_mol": 46, "log10_of_the_prefactor_of_exp(−ΔH/RT)_per_s": 16.7}}, "300 °C": {"log10_of_the_rate_per_s": {"ωB97M-V": 12.5, "PBE0-D3(BJ)": 11.9, "r²SCAN-D4": 12.2, "ωB97M(2)": 12.2, "CCSD(T)": 12.5}, "spread_across_methods_in_powers_of_ten": 0.7, "in_ωB97M-V": {"set_by": "the products' parting", "ΔH_kJ_per_mol": 45, "log10_of_the_prefactor_of_exp(−ΔH/RT)_per_s": 16.6}}, "400 °C": {"log10_of_the_rate_per_s": {"ωB97M-V": 13.1, "PBE0-D3(BJ)": 12.6, "r²SCAN-D4": 12.9, "ωB97M(2)": 12.9, "CCSD(T)": 13.1}, "spread_across_methods_in_powers_of_ten": 0.5, "at the cap that kT/h sets": ["ωB97M-V"]}}, "species": [{"species": "GaCl3(AsH3)", "name": "(arsine)trichlorogallium", "formula": "H3AsCl3Ga", "spin": "singlet", "starts_relaxed": {"by the learned potential": 32, "by DFT, until clearly higher": 3}, "in_PBE0-D3(BJ)": {"bonds_to_the_centre": [{"ligand": "Cl", "count": 3, "distances_Å": {"Ga–Cl": 2.141}, "bond_order": 0.89, "relaxed_force_constant_N_per_m": 222, "ligand's_intrinsic_charge_e": -0.34}, {"ligand": "AsH3", "count": 1, "distances_Å": {"Ga–As": 2.589}, "bond_order": 0.52, "relaxed_force_constant_N_per_m": 54, "ligand's_intrinsic_charge_e": 0.35}], "angles_degrees": {"As–Ga–Cl": [100], "Cl–Ga–Cl": [117]}, "centre's_charge_e": {"intrinsic": 0.67, "Bader": 1.57}, "dipole_moment_D": 5.4, "highest_filled_level_eV": -8.75, "orbital_gap_eV": 7.22, "zero_point_energy_kJ_per_mol": 74.0, "entropy_at_298_K_J_per_mol_K": 412, "strongest_harmonic_infrared_bands_[cm⁻¹,km/mol]": [[166, 45], [429, 159], [883, 95], [2282, 49], [2309, 40]], "atoms_Å": "Ga 0.000 0.000 0.000; Cl 0.160 -2.074 -0.506; Cl -0.962 1.280 -1.421; Cl 1.583 0.845 1.167; As -1.854 -0.126 1.803; H -2.278 1.142 2.481; H -3.202 -0.648 1.403; H -1.614 -0.979 3.012"}}, {"species": "GaCl3", "name": "gallium trichloride", "formula": "Cl3Ga", "spin": "singlet", "starts_relaxed": {"by the learned potential": 16, "by DFT, until clearly higher": 3}, "in_PBE0-D3(BJ)": {"bonds_to_the_centre": [{"ligand": "Cl", "count": 3, "distances_Å": {"Ga–Cl": 2.102}, "bond_order": 1.0, "relaxed_force_constant_N_per_m": 270, "ligand's_intrinsic_charge_e": -0.28}], "angles_degrees": {"Cl–Ga–Cl": [120]}, "centre's_charge_e": {"intrinsic": 0.84, "Bader": 1.62}, "dipole_moment_D": 0.01, "highest_filled_level_eV": -9.49, "orbital_gap_eV": 7.36, "zero_point_energy_kJ_per_mol": 10.2, "entropy_at_298_K_J_per_mol_K": 325, "strongest_harmonic_infrared_bands_[cm⁻¹,km/mol]": [[124, 14], [140, 11], [467, 178]], "atoms_Å": "Ga 0.000 0.000 0.000; Cl 0.460 -2.047 0.132; Cl -1.877 0.615 -0.720; Cl 1.421 1.433 0.589"}}, {"species": "AsH3", "name": "arsine", "formula": "H3As", "smiles": "[AsH3]", "spin": "singlet"}], "run_times": ["search over shapes, conformers and spins, with the learned potential OrbMol-v2, 3 runs (4 to 8 atoms): 18 to 29 s each on 4 vCPUs (AMD EPYC, Intel Xeon).", "PBE0-D3(BJ) relaxations and vibrations, in the DFT code, 3 runs (4 to 8 atoms): 25 to 577 s each on 4 vCPUs (AMD EPYC).", "single points in four functionals, with PBE0's charges and bond orders, in the DFT code, 3 runs (4 to 8 atoms): 11 to 79 s each on 4 vCPUs (AMD EPYC).", "CCSD(T) in a triple-zeta basis, and MP2 in a quadruple-zeta one, in the DFT code (8 atoms): 52 s on 16 vCPUs (AMD EPYC).", "CCSD(T) in a triple-zeta basis, and MP2 in a quadruple-zeta one, in the DFT code (4 atoms): 9 s on 8 vCPUs (AMD EPYC).", "CCSD(T) in a triple-zeta basis, and MP2 in a quadruple-zeta one, in the DFT code (4 atoms): 5 s on 4 vCPUs (AMD EPYC).", "PBE0-D3(BJ) single points of the two unrelaxed fragments, in the DFT code (4 atoms): 11 s on 4 vCPUs (AMD EPYC)."]}